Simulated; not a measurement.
{"title": "First ligand exchange, on hydroxylated α-Al₂O₃(0001), with 15.3 bridging OH per nm²: Hf(MeCp)₂Me(OMe) binds at O–H and loses Me as CH₄", "sort": "first ligand exchange", "process": "Steps of this sort occur in a precursor's half-cycle of atomic layer deposition. These molecules and this surface are one of many combinations that were calculated for comparison, and need not be a working process.", "equation": "O–H* + Hf(MeCp)₂Me(OMe) → O–Hf(MeCp)₂(OMe)* + CH₄", "notation": "A star marks what is bound to the surface. MeCp is methylcyclopentadienyl, Me is methyl and OMe is methoxo.", "surface": "hydroxylated α-Al₂O₃(0001), with 15.3 bridging OH per nm²", "molecules": ["Hf(MeCp)₂Me(OMe), methoxo(methyl)bis(methylcyclopentadienyl)hafnium", "CH₄, methane"], "series": [{"series": "on several surfaces: Hf(MeCp)₂Me(OMe) binds at X–H and loses Me as CH₄", "what_changes": "the surface", "here": "hydroxylated α-Al₂O₃(0001), with 15.3 bridging OH per nm²"}, {"series": "on hydroxylated α-Al₂O₃(0001), with 15.3 bridging OH per nm²: M(MeCp)₂Me(OMe) binds at O–H and loses Me as CH₄", "what_changes": "the central atom M", "here": "Hf"}], "method": {"slab": "The slab was cut from the bulk crystal, with 4 Al–O₃–Al layers, of which the lowest is held. Each outer Al was replaced by three H. Its back is bare and relaxed. The cell has r²SCAN+rVV10's own lattice constants. For this record DFT relaxed all but the 35 held atoms of the slab's 154 (Al₄₉H₂₁O₈₄), in a periodic cell of 12.58 by 12.58 Å at 120° (1.37 nm²) that is 27.5 Å high.", "dft": "Plane-wave PAW DFT in our DFT code, with a cutoff of 540 eV (around which the plane waves fade out), the Γ point alone, Gaussian smearing of 0.01 eV and a dipole correction. Each gas is one molecule in a box, at the same cutoff. Structures were converged on r²SCAN+rVV10's own forces, to 0.03 eV/Å unless a doubt says otherwise, by our optimiser, in which a learned potential only chooses the next point. Each energy is then a single point with a search for lower electronic states, magnetic ones included. The values in HSE06-D3(BJ), rev-vdW-DF2, RPBE and ωB97M-V are such single points on r²SCAN+rVV10's structures, and not those methods' own minima or saddles. RPBE has no dispersion term, so can put a state that dispersion binds, as it does a large adsorbed molecule, far too high.", "search": "Paths were searched with the potential PET-MAD (PET-MAD-S 1.6, learned from r²SCAN without spin), with D3(BJ) added. From 14 choices of reacting atoms it relaxed 208 poses with the bonds half made, tried to climb from 32 of them to saddles, and drove the bonds from 20 other starts, and found 38 paths, repeats included. The choices were of these sorts: at an OH bonded to two Al, with that group's own hydrogen; at an OH bonded to two Al, with the proton of a neighbour, an OH bonded to two Al; at an OH bonded to two Al, with that group's own hydrogen, from a start that also touches an OH bonded to two Al. A second learned potential made 192 further searches for saddles and relaxed 200 poses of the adsorbed gas. The path that is given began as the second potential's proposal. 7 of the lowest paths were then tried in DFT. The record gives one that runs downhill from the gas if there is one, and otherwise the lowest, preferring those without side reactions. Each saddle has a negative curvature in DFT, and was followed down on both sides. A lower path, or another reaction altogether, may exist. Any barrier between the gas and the path's start wasn't searched for in DFT.", "zero_point_terms": "They are harmonic, from the vibrations of 12 atoms at and around the reacting bonds, with all the others held. Each is for r²SCAN+rVV10's own states, and needn't suit a method whose value is between others. None is given for a value whose free molecule isn't wholly among those atoms.", "warnings": "The optimiser's points go through the program's interface for dynamics, which can warn of a trajectory's energy whenever the search jumps to an unrelated structure. A real change of electronic state at a given structure shows against its single point, and is then listed as a doubt."}, "known_errors": ["This sort of step missed our check against measurements. Against 4 measured apparent activation energies, of silanes with silica's OH and of water with Al–CH₃, with zero-point terms added, r²SCAN+rVV10 was off by 0.27 eV on average (31% of their mean size), and too low in 2. On the same structures the error was 0.26 eV (30%) in HSE06-D3(BJ), 0.28 eV (33%) in rev-vdW-DF2, 0.48 eV (56%) in RPBE. Of 5 differences over 0.3 eV between those cases, r²SCAN+rVV10 had the right sign in 3, and was off by 0.45 eV (55%) on average. One reference was measured in supercritical CO₂, and one is our slope through two measured rates. No barrier of a metal precursor, or on a nitride, was checked. As a rough test of energies, one molecule's ligand exchanges in r²SCAN+rVV10 released this share of a whole cycle's measured heat, which includes the film's condensation: 72% for Al₂O₃.", "In 97 random steps of this kind, searched with one potential, a second search with twice the tries found a path more than 0.1 eV lower, or one with no barrier, in 16, where barriers averaged 0.9 eV. Three slower ones hadn't ended, and neither search can find a mechanism that wasn't among its routes.", "On our structures, mostly of non-metals, VASP's single points repeated 133 of r²SCAN+rVV10's barriers to 0.008 eV on average (1% of their mean size), and 159 reaction energies to 0.012 eV (1%). A finer k-mesh moved such values by under 0.01 eV on average (under 1%), and by 0.17 eV at most.", "Energies are electronic ones, extrapolated to no smearing, with no zero-point, thermal or entropy terms and no spin–orbit coupling. They hold for this slab and coverage, and the slab's size wasn't varied for this case."], "reacting_bonds": {"site_and_mechanism": "at an OH bonded to two Al, with that group's own hydrogen, from a start that also touches an OH bonded to two Al (as the search began, since a pair that it drew together doesn't meet on the path)", "bonds_to_form": ["H151–C182", "Hf155–O128"], "bonds_to_break": ["O128–H151", "Hf155–C182"], "pairs_that_the_search_drew_together": ["Hf155–O114"]}, "outcome": "One saddle was found on the path.", "values": [{"quantity": "barrier", "definition": "The energy of the saddle less that of the adsorbed complex. The path itself starts 0.14 eV above the latter, and no barrier between those two was calculated.", "eV": {"r²SCAN+rVV10": 1.79, "HSE06-D3(BJ)": 1.87, "rev-vdW-DF2": 1.77, "RPBE": 2.69, "ωB97M-V": 1.92}, "agreement": "The slab's 4 methods with dispersion span 0.15 eV, or 8% of r²SCAN+rVV10's value.", "zero_point_term_to_add_eV": {"r²SCAN+rVV10": -0.13}}, {"quantity": "saddle's energy from the gas", "definition": "The energy of the saddle less that of the reactants apart. It's negative where the saddle lies below the gas's level.", "eV": {"r²SCAN+rVV10": 0.81, "HSE06-D3(BJ)": 0.74, "rev-vdW-DF2": 0.93, "RPBE": 3.17, "ωB97M-V": 0.85}, "agreement": "The slab's 4 methods with dispersion agree on the sign, and span 0.19 eV, or 23% of r²SCAN+rVV10's value. RPBE, without dispersion, has the same sign as r²SCAN+rVV10."}, {"quantity": "reverse barrier", "definition": "The energy of the saddle less that of the path's end.", "eV": {"r²SCAN+rVV10": 2.26, "HSE06-D3(BJ)": 2.33, "rev-vdW-DF2": 2.24, "RPBE": 2.6, "ωB97M-V": 2.37}, "agreement": "The slab's 4 methods with dispersion span 0.13 eV, or 6% of r²SCAN+rVV10's value.", "zero_point_term_to_add_eV": {"r²SCAN+rVV10": -0.07}}, {"quantity": "largest rise", "definition": "Each method's own largest rise from one state to a later one, between the reactants and the products, among the states that it calculated. In r²SCAN+rVV10 it's from the adsorbed complex to the saddle.", "eV": {"r²SCAN+rVV10": 1.79, "HSE06-D3(BJ)": 1.87, "rev-vdW-DF2": 1.77, "RPBE": 3.17, "ωB97M-V": 1.92}, "agreement": "The slab's 4 methods with dispersion span 0.15 eV, or 8% of r²SCAN+rVV10's value.", "zero_point_term_to_add_eV": {"r²SCAN+rVV10": -0.13}}, {"quantity": "adsorption energy", "definition": "The energy of the adsorbed complex less that of the reactants apart. It's negative where the gas binds, before it reacts. Only places near the reacting sites were searched.", "eV": {"r²SCAN+rVV10": -0.98, "HSE06-D3(BJ)": -1.12, "rev-vdW-DF2": -0.84, "RPBE": 0.47, "ωB97M-V": -1.07}, "agreement": "The slab's 4 methods with dispersion agree on the sign, and span 0.28 eV, or 29% of r²SCAN+rVV10's value. RPBE, without dispersion, has the opposite sign to r²SCAN+rVV10."}, {"quantity": "reaction energy", "definition": "The energy of the products apart less that of the reactants apart. It's negative where the step releases energy. The surface after was relaxed from this path's end, and may not be in its lowest form.", "eV": {"r²SCAN+rVV10": -1.21, "HSE06-D3(BJ)": -1.32, "rev-vdW-DF2": -1.09, "RPBE": 0.46, "ωB97M-V": -1.26}, "agreement": "The slab's 4 methods with dispersion agree on the sign, and span 0.23 eV, or 19% of r²SCAN+rVV10's value. RPBE, without dispersion, has the opposite sign to r²SCAN+rVV10."}, {"quantity": "reaction energy to the lowest product found", "definition": "The same equation's energy, to the lowest product of a separate search over sites and conformers, which a learned potential proposed and DFT relaxed. No path to that product was calculated. This case's series take this value. Its route or site, before it relaxed: at an OH bonded to two Al, with that group's own hydrogen, from a start that also touches an OH bonded to two Al. In it O114 is bonded to H135, Al110, Al100 and Hf155; O121 is bonded to Al107, Al100 and Hf155.", "eV": {"r²SCAN+rVV10": -1.95, "HSE06-D3(BJ)": -2.16, "rev-vdW-DF2": -1.75, "RPBE": 0.03, "ωB97M-V": -2.02}, "agreement": "The slab's 4 methods with dispersion agree on the sign, and span 0.41 eV, or 21% of r²SCAN+rVV10's value."}, {"quantity": "reaction energy before anything leaves", "definition": "The energy of the path's end less that of the reactants apart.", "eV": {"r²SCAN+rVV10": -1.45, "HSE06-D3(BJ)": -1.58, "rev-vdW-DF2": -1.31, "RPBE": 0.56, "ωB97M-V": -1.52}, "agreement": "The slab's 4 methods with dispersion agree on the sign, and span 0.27 eV, or 19% of r²SCAN+rVV10's value. RPBE, without dispersion, has the opposite sign to r²SCAN+rVV10."}, {"quantity": "desorption energy of what leaves", "definition": "The energy of the products apart less that of the path's end. It includes the surface's relaxation afterwards, and no barrier to it was searched for.", "eV": {"r²SCAN+rVV10": 0.24, "HSE06-D3(BJ)": 0.26, "rev-vdW-DF2": 0.22, "RPBE": -0.1, "ωB97M-V": 0.26}, "agreement": "The slab's 4 methods with dispersion agree on the sign, and span 0.04 eV, or 17% of r²SCAN+rVV10's value. RPBE, without dispersion, has the opposite sign to r²SCAN+rVV10.", "zero_point_term_to_add_eV": {"r²SCAN+rVV10": -0.04}}], "rate_constants": {"about": "log₁₀ of rates in s⁻¹ over one saddle at one site, by harmonic transition-state theory. Each takes its method's energies, and r²SCAN+rVV10's quantum vibrations of the atoms that the zero-point terms cover, with those under 50 cm⁻¹ raised to that. The spread is that of the methods with dispersion. It isn't the whole error, since tunnelling, other paths, anharmonic motion and the other atoms' entropy are left out. None is given where a barrier is too low for the theory, or from a molecule that the method binds by under 3kT. They haven't been checked against measurements, and aren't rates of growth or etching.", "tables": [{"of": "From the adsorbed complex over the saddle. The molecule can desorb instead, so this doesn't rank gases by how readily they react.", "rates": [{"celsius": 100, "log10_per_second": {"r²SCAN+rVV10": -9.6, "HSE06-D3(BJ)": -10.6, "rev-vdW-DF2": -9.4, "RPBE": null, "ωB97M-V": -11.4}, "spread_in_decades": 2.0}, {"celsius": 200, "log10_per_second": {"r²SCAN+rVV10": -4.8, "HSE06-D3(BJ)": -5.6, "rev-vdW-DF2": -4.6, "RPBE": null, "ωB97M-V": -6.2}, "spread_in_decades": 1.6}, {"celsius": 300, "log10_per_second": {"r²SCAN+rVV10": -1.7, "HSE06-D3(BJ)": -2.4, "rev-vdW-DF2": -1.5, "RPBE": null, "ωB97M-V": -2.8}, "spread_in_decades": 1.3}, {"celsius": 400, "log10_per_second": {"r²SCAN+rVV10": 0.5, "HSE06-D3(BJ)": -0.1, "rev-vdW-DF2": 0.6, "RPBE": null, "ωB97M-V": -0.5}, "spread_in_decades": 1.1}]}, {"of": "Backwards from the path's end over the saddle. The molecule can desorb instead, so this doesn't rank gases by how readily they react.", "rates": [{"celsius": 100, "log10_per_second": {"r²SCAN+rVV10": -18.7, "HSE06-D3(BJ)": -19.7, "rev-vdW-DF2": -18.6, "RPBE": null, "ωB97M-V": -20.2}, "spread_in_decades": 1.6}, {"celsius": 200, "log10_per_second": {"r²SCAN+rVV10": -12.6, "HSE06-D3(BJ)": -13.4, "rev-vdW-DF2": -12.5, "RPBE": null, "ωB97M-V": -13.8}, "spread_in_decades": 1.3}, {"celsius": 300, "log10_per_second": {"r²SCAN+rVV10": -8.6, "HSE06-D3(BJ)": -9.3, "rev-vdW-DF2": -8.5, "RPBE": null, "ωB97M-V": -9.6}, "spread_in_decades": 1.1}, {"celsius": 400, "log10_per_second": {"r²SCAN+rVV10": -5.8, "HSE06-D3(BJ)": -6.4, "rev-vdW-DF2": -5.7, "RPBE": null, "ωB97M-V": -6.7}, "spread_in_decades": 1.0}]}]}, "states": {"about": "All of these are r²SCAN+rVV10's, unless a key names another method. An atom's number is its place in the cell, and a bonded neighbour is any atom within about 1.3 times the sum of the covalent radii, which at a saddle can be a mere contact. Energies count from the surface before the step, with any arriving gas far away. An imaginary wavenumber is from DFT's curvature along a direction that the optimiser's model gave, so its size is a lower limit. Stiff vibrations are the harmonic ones above 1300 cm⁻¹, of the atoms around the reacting bonds alone. A slab's gap and edges are those of the whole thin slab at its k-points, surface states and underside included, so they aren't the material's own. Where a molecule has no bound empty level, its LUMO is a state of its box. The dipole is the whole cell's, and is positive where its positive end is on top.", "in_order": [{"state": "the surface before the step", "is": "a minimum", "lengths_Å": {"O128–H151": 0.97}, "stiff_vibrations_per_cm": [3614, 3837], "bonded_neighbours_Å": {"O114": "H135 0.96, Al110 1.83, Al100 1.94", "O128": "H151 0.97, Al109 1.82, Al100 1.93", "H151": "O128 0.97"}, "bader_charges_e": {"O114": -1.43, "O128": -1.5, "H151": 0.62}, "gap_eV": {"r²SCAN+rVV10": 5.0, "HSE06-D3(BJ)": 5.69}, "band_edges_from_the_vacuum_eV": {"r²SCAN+rVV10": {"highest_filled": -5.57, "lowest_empty": -0.57}, "HSE06-D3(BJ)": {"highest_filled": -6.32, "lowest_empty": -0.63}}, "dipole_e_Å": 0.84}, {"state": "the arriving gas", "is": "a molecule of HfC₁₄H₂₀O", "lengths_Å": {"Hf155–C182": 2.26}, "stiff_vibrations_per_cm": [1444, 1447, 2994, 3063, 3070], "bonded_neighbours_Å": {"Hf155": "O187 1.93, 11 C at 2.26 to 2.56", "C182": "H184 1.09, H185 1.09, H183 1.10, Hf155 2.26"}, "bader_charges_e": {"Hf155": 2.27, "C182": -0.44}, "homo_lumo_gap_eV": {"r²SCAN+rVV10": 4.43, "HSE06-D3(BJ)": 5.23}}, {"state": "the adsorbed complex", "is": "a minimum off the path, the lowest that was found with the gas whole, which may lie at another site", "energy_eV": -0.98, "lengths_Å": {"Hf155–C182": 2.25, "H188–O130": 2.17, "O187–H143": 2.18}, "stiff_vibrations_per_cm": [1448, 1461, 2987, 3062, 3102, 3590, 3826], "bonded_neighbours_Å": {"O130": "H153 0.97, Al111 1.81, Al102 1.91", "H143": "O123 0.96", "Hf155": "O187 1.96, 11 C at 2.25 to 2.56", "C182": "H184 1.09, H185 1.10, H183 1.10, Hf155 2.25", "O187": "C186 1.41, Hf155 1.96", "H188": "C186 1.09"}, "bader_charges_e": {"O130": -1.5, "H143": 0.59, "Hf155": 2.26, "C182": -0.47, "O187": -1.23, "H188": 0.07, "sum over the atoms from the gas": 0.01}, "gap_eV": {"r²SCAN+rVV10": 4.28, "HSE06-D3(BJ)": 5.11}, "dipole_e_Å": 1.06}, {"state": "the path's start", "is": "a minimum", "energy_eV": -0.85, "lengths_Å": {"H151–C182": 3.0, "Hf155–O128": 4.37, "O128–H151": 0.96, "Hf155–C182": 2.25, "Hf155–O114": 4.57}}, {"state": "the saddle", "is": "a saddle", "energy_eV": 0.81, "lengths_Å": {"H151–C182": 1.45, "Hf155–O128": 2.14, "O128–H151": 1.25, "Hf155–C182": 2.61, "Hf155–O114": 4.08}, "angles_deg": {"O128–H151–C182": 168, "Hf155–C182–H151": 53, "H151–O128–Hf155": 71, "C182–Hf155–O128": 68}, "imaginary_wavenumber_per_cm": 1368, "stiff_vibrations_per_cm": [1507, 1535, 1765, 2975, 3061, 3119, 3713], "bonded_neighbours_Å": {"O114": "H135 0.97, Al110 1.81, Al100 1.87", "O128": "H151 1.25, Al109 1.96, Hf155 2.14", "H151": "O128 1.25, Hf155 2.10", "Hf155": "O187 2.03, O128 2.14, H151 2.10, 11 C at 2.51 to 2.72", "C182": "H185 1.09, H184 1.09, H183 1.10, Hf155 2.61"}, "bader_charges_e": {"O114": -1.48, "O128": -1.41, "H151": 0.42, "Hf155": 2.39, "C182": -0.41}, "gap_eV": {"r²SCAN+rVV10": 4.01, "HSE06-D3(BJ)": 4.83}, "dipole_e_Å": 0.75, "other_bonds_since_the_reactants": "Al100–O128 parted"}, {"state": "the path's end", "is": "a minimum", "energy_eV": -1.45, "lengths_Å": {"H151–C182": 1.09, "Hf155–O128": 1.94, "O128–H151": 5.32, "Hf155–C182": 5.6, "Hf155–O114": 3.84}, "bonded_neighbours_Å": {"O114": "H135 0.96, Al110 1.82, Al100 1.86", "O128": "Al109 1.89, Hf155 1.94", "H151": "C182 1.09", "Hf155": "O128 1.94, O187 2.00, 10 C at 2.50 to 2.67", "C182": "H185 1.09, H183 1.09, H184 1.09, H151 1.09"}, "bader_charges_e": {"O114": -1.47, "O128": -1.41, "H151": -0.01, "Hf155": 2.38, "C182": -0.01}, "gap_eV": {"r²SCAN+rVV10": 4.03, "HSE06-D3(BJ)": 4.76}, "dipole_e_Å": 0.78, "other_bonds_since_the_reactants": "Al100–O128 parted"}, {"state": "the surface after the step", "is": "a minimum", "lengths_Å": {"Hf155–O128": 1.94, "Hf155–O114": 3.84}, "stiff_vibrations_per_cm": [3777], "bonded_neighbours_Å": {"O114": "H135 0.96, Al110 1.82, Al100 1.86", "O128": "Al109 1.89, Hf155 1.94", "Hf155": "O128 1.94, O187 2.00, 10 C at 2.49 to 2.67"}, "bader_charges_e": {"O114": -1.47, "O128": -1.41, "Hf155": 2.39}, "gap_eV": {"r²SCAN+rVV10": 4.03, "HSE06-D3(BJ)": 4.74}, "band_edges_from_the_vacuum_eV": {"r²SCAN+rVV10": {"highest_filled": -5.0, "lowest_empty": -0.97}, "HSE06-D3(BJ)": {"highest_filled": -5.41, "lowest_empty": -0.67}}, "dipole_e_Å": 0.78, "other_bonds_since_the_reactants": "Al100–O128 parted"}, {"state": "the leaving gas", "is": "a molecule of CH₄", "lengths_Å": {"H151–C182": 1.09}, "bonded_neighbours_Å": {"H151": "C182 1.09", "C182": "H185 1.09, H184 1.09, H183 1.09, H151 1.09"}, "bader_charges_e": {"H151": -0.01, "C182": 0.02}, "homo_lumo_gap_eV": {"r²SCAN+rVV10": 9.74, "HSE06-D3(BJ)": 10.18}}]}, "structures": {"about": "Positions in Å of the reacting groups and the atoms that hold them, with the vacuum along +z. The slab is periodic in its plane, so two bonded atoms may be printed a cell apart. The minima and saddles are r²SCAN+rVV10's.", "the path's start": "Al100 1.80 5.17 11.39; Al109 3.56 3.09 11.71; Al110 2.70 7.78 11.75; O114 1.57 6.65 12.62; O128 3.16 4.60 12.62; H135 1.88 6.36 13.48; H151 3.98 5.11 12.62; Hf155 2.19 5.05 16.86; C156 0.52 6.60 17.95; C157 1.25 7.41 17.05; C158 0.71 8.08 15.82; C159 2.58 7.46 17.51; C160 2.68 6.68 18.69; C161 1.40 6.15 18.96; H162 -0.53 6.36 17.88; H163 0.01 7.44 15.29; H164 1.51 8.35 15.13; H165 0.18 9.01 16.09; H166 3.39 8.00 17.03; H167 3.58 6.52 19.27; H168 1.14 5.51 19.79; C169 1.88 2.92 18.12; C170 2.08 2.48 16.79; C171 1.11 1.75 15.93; C172 3.39 2.85 16.43; C173 4.03 3.45 17.55; C174 3.10 3.48 18.60; H175 0.97 2.79 18.69; H176 0.11 1.76 16.36; H177 1.41 0.70 15.83; H178 1.05 2.17 14.92; H179 3.84 2.70 15.45; H180 5.03 3.84 17.57; H181 3.27 3.88 19.59; C182 3.87 5.77 15.55; H183 4.15 5.00 14.83; H184 3.61 6.68 14.98; H185 4.76 6.03 16.14; C186 -0.65 4.66 15.47; O187 0.75 4.80 15.55; H188 -0.92 3.60 15.38; H189 -1.04 5.21 14.61; H190 -1.14 5.05 16.38", "the saddle": "Al100 1.67 5.23 11.23; Al109 3.58 3.18 11.91; Al110 2.74 7.75 11.75; O114 1.74 6.50 12.60; O128 3.31 4.26 13.53; H135 2.19 6.06 13.33; H151 4.35 4.50 14.19; Hf155 2.90 4.03 15.63; C156 1.43 5.41 17.26; C157 1.51 6.22 16.09; C158 0.35 6.69 15.28; C159 2.86 6.57 15.91; C160 3.60 6.05 17.01; C161 2.72 5.35 17.84; H162 0.53 4.99 17.67; H163 -0.03 5.95 14.58; H164 0.65 7.55 14.68; H165 -0.47 6.99 15.94; H166 3.26 7.18 15.11; H167 4.65 6.22 17.20; H168 2.96 4.85 18.77; C169 2.59 2.19 17.38; C170 2.41 1.42 16.21; C171 1.19 0.64 15.82; C172 3.62 1.43 15.49; C173 4.58 2.15 16.26; C174 3.95 2.62 17.42; H175 1.84 2.36 18.14; H176 0.41 0.70 16.57; H177 1.46 -0.42 15.71; H178 0.76 0.98 14.87; H179 3.83 0.90 14.58; H180 5.61 2.28 16.00; H181 4.42 3.16 18.22; C182 5.38 4.70 15.18; H183 6.19 4.06 14.81; H184 5.63 5.75 14.99; H185 5.43 4.57 16.26; C186 -0.20 3.36 15.54; O187 1.05 3.57 14.94; H188 -0.75 2.60 14.98; H189 -0.80 4.28 15.56; H190 -0.11 3.00 16.57", "the path's end": "Al100 1.68 5.22 11.25; Al109 3.58 3.19 11.87; Al110 2.73 7.76 11.72; O114 1.67 6.55 12.56; O128 3.31 4.35 13.33; H135 2.06 6.17 13.35; H151 7.97 5.56 15.61; Hf155 3.12 4.25 15.26; C156 2.11 5.83 17.14; C157 1.86 6.49 15.90; C158 0.52 6.87 15.37; C159 3.12 6.80 15.34; C160 4.13 6.33 16.22; C161 3.49 5.78 17.35; H162 1.35 5.46 17.81; H163 0.03 6.08 14.81; H164 0.62 7.71 14.69; H165 -0.15 7.16 16.19; H166 3.31 7.35 14.43; H167 5.20 6.47 16.07; H168 3.97 5.36 18.22; C169 3.58 2.65 17.26; C170 3.20 1.76 16.22; C171 2.02 0.85 16.18; C172 4.19 1.84 15.22; C173 5.19 2.75 15.64; C174 4.83 3.23 16.91; H175 3.03 2.82 18.17; H176 1.48 0.85 17.13; H177 2.35 -0.18 15.99; H178 1.31 1.13 15.40; H179 4.21 1.22 14.33; H180 6.13 2.96 15.14; H181 5.41 3.91 17.51; C182 8.68 4.74 15.67; H183 8.40 3.96 14.96; H184 9.68 5.10 15.42; H185 8.68 4.34 16.68; C186 0.12 3.47 15.95; O187 1.22 3.66 15.11; H188 -0.61 2.82 15.46; H189 -0.36 4.42 16.20; H190 0.41 2.99 16.89"}, "run_times": ["search for the step's paths with the learned potential PET-MAD and D3(BJ) (190 atoms): 10,993 s on 16 vCPUs (AMD EPYC).", "first guesses at the step's saddles with the learned potential PET-MAD and D3(BJ) (190 atoms): 794 s on 16 vCPUs (Intel Xeon).", "searches for saddles and their ends with a learned potential, and not DFT, 3 runs (190 atoms): 67 to 187 s each on one shared H100.", "turning groups about their bonds, with no energies: 6 s on 4 vCPUs (AMD EPYC).", "relaxations with a learned potential, and not DFT, 2 runs (185 to 190 atoms): 22 to 64 s each on one shared H100.", "checks of the proposed structures with the learned potential PET-MAD and D3(BJ), 2 runs (190 atoms): 83 to 300 s each on 8 vCPUs (AMD EPYC).", "r²SCAN+rVV10 relaxation in our DFT code, with the learned potential PET-MAD choosing the steps, 10 runs (154 to 190 atoms): 34 to 140 s each on 16 vCPUs (AMD EPYC).", "r²SCAN+rVV10 single point in our DFT code, with a search for lower electronic states, 13 runs (154 to 190 atoms): 51 to 282 s each on 16 vCPUs (AMD EPYC, Intel Xeon).", "r²SCAN+rVV10 relaxation of a molecule in our DFT code, with the learned potential PET-MAD choosing the steps (36 atoms): 151 s on 16 vCPUs (AMD EPYC).", "r²SCAN+rVV10 single point of a molecule in our DFT code, with a search for lower electronic states (36 atoms): 60 s on 16 vCPUs (AMD EPYC).", "r²SCAN+rVV10 search for saddles and their ends in our DFT code, with the learned potential PET-MAD choosing the steps (190 atoms): 2,369 s on 16 vCPUs (AMD EPYC).", "search for the lowest product with the learned potential PET-MAD and D3(BJ) (190 atoms): 1,458 s on 16 vCPUs (AMD EPYC).", "r²SCAN+rVV10 relaxation of a molecule in our DFT code, with the learned potential PET-MAD choosing the steps, 2 runs (5 atoms): 21 to 31 s each on 8 vCPUs (AMD EPYC, Intel Xeon).", "r²SCAN+rVV10 single point of a molecule in our DFT code, with a search for lower electronic states, 2 runs (5 atoms): 20 to 27 s each on 8 vCPUs (AMD EPYC, Intel Xeon).", "rev-vdW-DF2 single point in our DFT code, with a search for lower electronic states, 2 runs (154 to 185 atoms): 34 to 84 s each on 16 vCPUs (AMD EPYC, Intel Xeon).", "RPBE single point in our DFT code, with a search for lower electronic states, 2 runs (154 to 185 atoms): 23 to 50 s each on 16 vCPUs (AMD EPYC).", "HSE06-D3(BJ) single point in our DFT code, with a search for lower electronic states, 2 runs (154 to 185 atoms): 17 to 22 s each on one H200.", "ωB97M-V single point in our DFT code, with a search for lower electronic states, 2 runs (154 to 185 atoms): 27 to 31 s each on one H200.", "rev-vdW-DF2 single point of a molecule in our DFT code, with a search for lower electronic states (36 atoms): 38 s on 16 vCPUs (AMD EPYC).", "RPBE single point of a molecule in our DFT code, with a search for lower electronic states (36 atoms): 26 s on 16 vCPUs (AMD EPYC).", "HSE06-D3(BJ) single point of a molecule in our DFT code, with a search for lower electronic states (36 atoms): 12 s on one H200.", "ωB97M-V single point of a molecule in our DFT code, with a search for lower electronic states (36 atoms): 20 s on one H200.", "rev-vdW-DF2 single point of a molecule in our DFT code, with a search for lower electronic states (5 atoms): 35 s on 8 vCPUs (Intel Xeon).", "RPBE single point of a molecule in our DFT code, with a search for lower electronic states (5 atoms): 20 s on 8 vCPUs (Intel Xeon).", "HSE06-D3(BJ) single point of a molecule in our DFT code, with a search for lower electronic states (5 atoms): 39 s on 8 vCPUs (Intel Xeon).", "ωB97M-V single point of a molecule in our DFT code, with a search for lower electronic states (5 atoms): 97 s on 8 vCPUs (Intel Xeon).", "rev-vdW-DF2 single points on 4 structures in our DFT code, with a search for lower electronic states (190 atoms): 298 s on 16 vCPUs (AMD EPYC).", "RPBE single points on 4 structures in our DFT code, with a search for lower electronic states (190 atoms): 250 s on 16 vCPUs (AMD EPYC).", "HSE06-D3(BJ) single points on 4 structures in our DFT code, with a search for lower electronic states (190 atoms): 66 s on one H200.", "ωB97M-V single points on 4 structures in our DFT code, with a search for lower electronic states (190 atoms): 113 s on one H200.", "r²SCAN+rVV10 force constants by finite differences in our DFT code, 6 runs (36 to 190 atoms): 368 to 1,060 s each on 16 vCPUs (AMD EPYC, Intel Xeon).", "r²SCAN+rVV10 force constants by finite differences in our DFT code (5 atoms): 206 s on 8 vCPUs (Intel Xeon)."]}